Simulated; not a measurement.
{"formula": "Rb2UCl6", "space_group": "C2/m", "property": "band gap", "method": {"name": "HSE06, without phonons or spin–orbit coupling", "program": "dft", "known_error": "We have no test on such magnets, and in our tests on four magnetic dioxides of actinides HSE06 missed the measured gap by 0.3 eV on average."}, "notes": ["The least direct gap is taken within one spin.", "Spin–orbit coupling, which is left out, splits a partly filled f shell, and may change this gap markedly.", "Coordinates of k are in the reciprocal axes of the conventional cell.", "The remaining notes are on the crystal's structure and ground state.", "The ground state's moments on uranium are the spins alone, without the orbital moments that spin–orbit coupling brings. The real moments on uranium, and their order, may be quite different, or they may vanish.", "r²SCAN+U can choose the wrong magnetic order, or give one to a crystal that really has none."], "caution": "The crystal's structure or ground state is in some doubt; see the notes after the results.", "structure": {"cell": {"a": 12.886, "b": 7.355, "c": 7.649, "beta": 125.59}, "sites": [["Rb", "4i", 0.2416, 0, 0.7363], ["U", "2a", 0, 0, 0], ["Cl", "4i", 0.2464, 0, 0.1785], ["Cl", "8j", 0.0365, 0.2485, 0.2782]], "relaxed_in": "r²SCAN+U (U = 1 eV on uranium)", "starting_structure": "a calculated one, made by putting other elements into a structure from the Materials Project or the Crystallography Open Database and relaxing it with the learned potential PET-OMat"}, "values": {"band_gap_eV": 3.22, "gap_type": "indirect", "valence_top_at": "zone-boundary point k = (0, 0, 0.5)", "conduction_bottom_at": "zone-boundary point k = (1, 0, −0.5)", "least_direct_gap_eV": 3.28, "least_direct_gap_at": "zone-boundary point k = (1, 0, −0.5)", "band_gap_with_spin_orbit_eV": null, "sizes_of_the_largest_moments_within_atomic_spheres_μB": {"U": 1.87}}, "ground_state": {"method": "r²SCAN+U", "program": "dft", "energy_above_hull_meV_per_atom": 0, "band_gap_eV": 1.85, "band_gap_with_spin_orbit_eV": 1.66, "magnetic_order": "ferromagnetic", "kind_of_order_is_decided_in_this_method": false}, "notes_on_the_results": {"notes": ["Both edges belong to the majority spin.", "HSE06 with spin–orbit coupling isn't set up here for magnets. The change that the coupling makes in r²SCAN+U would leave a gap of 3.04 eV, but what it does to this partly filled shell there needn't hold in HSE06.", "The remaining notes are on the crystal's structure and ground state.", "The magnetic order is undecided, since the lowest states are too close to rank with confidence. The spins lie 7.4 Å or more apart and hardly couple, so they would be paramagnetic at all but the lowest temperatures.", "The gap depends on the order: in r²SCAN+U and on the same k-points, another state, with opposed spins and no net moment, has a gap that is 0.09 eV wider."]}, "run_times": {"this_property": ["HSE06 single point with band energies, 2 runs (9 atoms, 3×3×3 k-mesh, bands at 7 k-points, spin-polarised): 2.2 to 6.0 min each on 16 vCPUs.", "PBEsol+U single point, 2 runs (9 atoms, 2×2×2 k-mesh, spin-polarised): 14 to 61 s each on 4 vCPUs (Intel Xeon).", "PBEsol+U search for the lowest filling of the orbitals (9 atoms, 2×2×2 k-mesh, spin-polarised, light settings): 1.7 min on 4 vCPUs (Intel Xeon).", "Together these used 2.4 vCPU-hours."]}}